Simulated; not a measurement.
{"formula": "K2NaFeH6", "space_group": "C2/c", "property": "relaxed structure and formation energy", "method": {"name": "r²SCAN", "program": "dft", "known_error": "On compounds other than oxides and halides in our tests, it missed measured formation enthalpies by 0.06 eV per atom and volumes by 1.6% on average. Its competing phases and elements may have used any of our builds. Put on one zero, their energies agreed within 0.13 meV per atom in nine of ten, but about one magnetic run in fifty ended in another state."}, "notes": ["A learned potential took the relaxation's first steps, and DFT finished it. No distortion of lower symmetry was looked for, except any that an order of spins or orbitals brings, so the crystal may be unstable against one.", "The hull is built from a list of measured and predicted phases of these elements, in the same method. Most of those were relaxed by a learned potential and then loosely by DFT, which in a few left the potential's cell as it was.", "In our tests the cohesive energies of 22 transition metals missed by 0.4 eV per atom on average, and a compound carries its elements' errors in proportion.", "The formation energy leaves out zero-point energy, which matters with so much hydrogen.", "A label such as K1 counts that element's sites, in the structure's order.", "Our list of phases has no other structure of this formula, so none was compared.", "r²SCAN can choose the wrong magnetic order, or give one to a crystal that really has none."], "caution": "Some of these results are doubtful; see the notes after them.", "structure": {"cell": {"a": 7.915, "b": 7.913, "c": 7.914, "beta": 90.37}, "sites": [["K", "4e", 0, 0.0006, 0.25], ["K", "4e", 0, 0.5005, 0.25], ["Na", "4c", 0.25, 0.25, 0], ["Fe", "4d", 0.25, 0.25, 0.5], ["H", "8f", 0.0453, 0.2541, 0.504], ["H", "8f", 0.2457, 0.2447, 0.7046], ["H", "8f", 0.2459, 0.4547, 0.4955]], "relaxed_in": "r²SCAN", "before_relaxation": {"source": "a calculated one from the Open Quantum Materials Database", "space_group": "C2/c", "cell": {"a": 7.833, "b": 7.84, "c": 7.843, "beta": 90.47}, "sites": [["K", "4e", 0, 0.0004, 0.25], ["K", "4e", 0, 0.5004, 0.25], ["Na", "4c", 0.25, 0.25, 0], ["Fe", "4d", 0.25, 0.25, 0.5], ["H", "8f", 0.0435, 0.2552, 0.5043], ["H", "8f", 0.2449, 0.2446, 0.7062], ["H", "8f", 0.2458, 0.4565, 0.4949]]}}, "values": {"formation_energy_eV_per_atom": -0.214, "energy_above_hull_meV_per_atom": 0, "cohesive_energy_eV_per_atom": 2.36, "band_gap_eV": 1.37, "density_g_per_cm3": 2.19, "volume_Å3_per_atom": 12.39, "magnetic_order": "antiferromagnetic", "kind_of_order_is_decided_in_this_method": true, "net_moment_μB_per_formula_unit": 0.0, "dimensions_of_bonding": 3, "is_polar": false, "nearest_neighbours_Å": {"Fe–H": 1.62, "Na–H": 2.34, "K–H": 2.76}, "neighbours": {"K1": "12 H at 2.77 to 2.87 Å [distorted KH₁₂ cuboctahedron]", "K2": "12 H at 2.76 to 2.83 Å [distorted KH₁₂ cuboctahedron]", "Na": "6 H at 2.34 Å [NaH₆ octahedron]", "Fe": "6 H at 1.62 Å [FeH₆ octahedron]", "H1, H2 and H3": "1 Fe at 1.62 Å, 1 Na at 2.34 Å and 4 K at 2.76 to 2.87 Å"}, "shortest_distances_of_other_pairs_Å": {"K–Fe": 3.42, "K–Na": 3.42, "K–K": 3.96, "Na–Fe": 3.96}, "lowest_mixture_of_other_formulas": [{"formula": "K3FeH6", "space_group": "Fm-3m", "share_of_atoms": 0.556, "formation_energy_eV_per_atom": -0.203, "structure_is_from": "Alexandria"}, {"formula": "Na3FeH7", "space_group": "P4_2/mnm", "share_of_atoms": 0.367, "formation_energy_eV_per_atom": -0.223, "structure_is_from": "OQMD"}, {"formula": "KH", "space_group": "Fm-3m", "share_of_atoms": 0.067, "formation_energy_eV_per_atom": -0.292, "structure_is_from": "the Materials Project"}, {"formula": "Fe", "share_of_atoms": 0.011}], "energy_above_that_mixture_meV_per_atom": -1}, "notes_on_the_results": {"notes": ["The crystal's structure is within 0.1 Å of space group Fm-3m.", "Through its 6 H, Na shares corners with 6 Fe. Through its 6 H, Fe shares corners with 6 Na. That count leaves out K.", "The formation energy is relative to bcc K, bcc Na, ferromagnetic bcc Fe and H₂ molecules.", "Whether the band gap is direct is left open, since the calculated cell, of 40 atoms, is nearly 2 copies of a smaller one, whose bands it folds together.", "Without a U, the gap in r²SCAN of a compound with moments on an open d shell can be several times too narrow."]}, "run_times": {"relaxation_and_ground_state": ["The learned potential PET-OMat, first guess at the structure, which DFT may not use (20 atoms): 8 s on 4 vCPUs (Intel Xeon).", "r²SCAN single point, 3 runs (20 atoms, 32 k-points): from 11 s (light settings) to 23 s (spin-polarised) on 4 vCPUs (Intel Xeon), summing to 51 s.", "r²SCAN single point, 7 runs (spin-polarised, light settings): from 10 s (20 atoms, 32 k-points) to 23 s (40 atoms, 16 k-points) on 16 vCPUs, summing to 94 s.", "r²SCAN relaxation, 4 runs (spin-polarised): from 7 s (20 atoms, 32 k-points, 6 steps) to 45 s (40 atoms, 96 k-points, 2 steps) on 16 vCPUs, summing to 95 s.", "r²SCAN single point with band energies, 2 runs (40 atoms, 96 k-points, spin-polarised): 40 s (bands at 28 k-points) and 55 s (bands at 72 k-points) on 16 vCPUs (Intel Xeon).", "Together these used 80 vCPU-minutes."]}}